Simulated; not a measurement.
{"formula": "CoFe2Se4", "space_group": "C2/m", "property": "dilute substitutional solute", "of": {"solute": "Cu"}, "method": {"name": "r²SCAN supercell, relaxed in a fixed cell and corrected for its strain", "program": "dft", "known_error": "In pure non-magnetic metals, plain r²SCAN missed 22 measured heats of solution by 0.13 eV on average and up to 0.5, 32 changes of volume by 0.6 Å³ and up to 3.8, with transition metals' the worst, and 18 bindings with a vacancy by 0.07 eV and up to 0.2, and all three heats at saturation were 0.3 to 0.7 eV too high; no compound was checked; no magnet was checked in this functional."}, "notes": ["One atom of Cu took the place of one of Co or Fe or Se in an antiferromagnetic supercell of 56 atoms that repeats every 10.5 Å, and the atoms were relaxed in the fixed cell. Each of four unlike sites was calculated.", "An element's sites are numbered in the order in which the structure lists them.", "The remaining notes are on the crystal's structure and ground state.", "Without a U, r²SCAN can turn an insulating sulfide or selenide with moments into a metal, as r²SCAN did GaV₄S₈ in our tests, though most such metals had no gap in HSE06 either.", "r²SCAN can give a metal moments that are too large, or that the real one lacks, and can choose the wrong order."], "caution": "The crystal's structure or ground state is in some doubt; see the notes after the results.", "structure": {"cell": {"a": 14.817, "b": 3.375, "c": 7.089, "beta": 129.01}, "sites": [["Co", "2a", 0, 0, 0], ["Fe", "4i", 0.2281, 0, 0.3084], ["Se", "4i", 0.1222, 0, 0.4727], ["Se", "4i", 0.3797, 0, 0.0141]], "relaxed_in": "r²SCAN", "starting_structure": "a calculated one from the Materials Project"}, "values": {"replaces": "Co", "heat_of_solution_from_its_element_eV": -0.02, "chemical_potential_of_the_replaced_atom_for_that_heat_from_its_element_eV": -0.36, "heat_of_solution_at_saturation_eV": 0.51, "change_of_volume_Å3_per_solute_atom": 2.1}, "ground_state": {"method": "r²SCAN", "program": "dft", "energy_above_hull_meV_per_atom": 99, "magnetic_order": "antiferromagnetic"}, "notes_on_the_results": {"notes": ["Its heat of solution on Co is −0.02 eV, counted from fcc Cu (space group Fm-3m). By these energies the host lies above a mixture of other phases, and so can't grow in equilibrium. The conditions that those would set stand in for its growth, with a chemical potential, counted from the element at 0 K, of −0.36 eV for Co. The heat would be 0.06 eV on Fe, 1.48 eV on Se2 and 1.72 eV on Se1. At saturation the heat on Co is 0.51 eV, with chemical potentials, counted from the elements at 0 K, of −0.53 eV for Cu and −0.36 eV for Co, in equilibrium with solid Co₃Se₄ from the Materials Project and solid CuCo₅Se₈ from OQMD. That heat depends on how stable solid CuCo₅Se₈ really is, for which only a predicted structure was used. The higher the heat at saturation, the less dissolves. The host lies 99 meV per atom above its competing phases of other formulas, and is taken as level with them for the chemical potentials, which is a convention: setting them by the host and some of those phases could move a heat by many times that much.", "With the Cu on Co, relaxing moves the nearest atoms: 6 Se by 0.05 Å outwards; 2 Fe by 0.03 Å outwards. The Cu stays on the site, and as nearest neighbours has 6 Se at 2.53 to 2.66 Å and 2 Fe at 2.66 Å. By the cell's stress and the host's bulk modulus, each atom of Cu would swell the crystal by 2.1 Å³, or 11% of a mean atom's volume. The Cu itself has next to no moment. The cell has a net moment of 1.95 μB.", "On Fe the Cu would change the volume by −0.8 Å³, and has 5 Se at 2.40 to 2.56 Å and 1 Co at 2.66 Å. On Se2 it would change the volume by +11.7 Å³, ends 1.94 Å off the site, and has 3 Se at 2.44 to 2.46 Å, 2 Co at 2.45 Å and 3 Fe at 2.53 to 2.71 Å. On Se1 it would change the volume by −1.5 Å³, ends 0.88 Å off the site, and has 1 Co at 2.48 Å, 3 Fe at 2.48 to 2.66 Å and 2 Se at 2.49 to 2.57 Å.", "No site between the atoms was calculated. Each cell was relaxed again after the Cu had been pushed 0.3 Å off its place, so that no symmetry could hold it. That lowered the cell's energy by 0.08 eV for the lone Cu on Se2, and the results above are for that form. A lower form may still have been missed. Zero-point motion and the entropy of vibrations are left out.", "The remaining notes are on the crystal's structure and ground state.", "The crystal's relaxation moved far from the starting structure.", "Another structure of this formula, one from the Materials Project in space group Cm, lies 8 meV per atom below the crystal.", "In its magnetic order, a distortion strains the crystal by up to 0.3% and shifts atoms by up to 0.03 Å, which is averaged out in the structure that is given."]}, "run_times": {"this_property": ["Choice of a supercell: 2 s on 16 vCPUs (AMD EPYC).", "r²SCAN single point, 18 runs (spin-polarised): from 71 s (56 atoms, 18 k-points) to 35 min (56 atoms, 150 k-points) on 16 vCPUs, summing to 1.9 h.", "r²SCAN relaxation in a fixed cell, 13 runs (56 atoms, 18 k-points, spin-polarised): from 79 s (5 steps) to 14 min (13 steps) on 16 vCPUs, summing to 68 min.", "Together these used 48 vCPU-hours.", "Its runs, timed or not, include those on the perfect crystal, but not any shared ones behind its elements' energies and its competing phases."]}}